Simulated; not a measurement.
{"formula": "Cs4Ti3S14", "space_group": "C2/c", "property": "effective masses", "method": {"name": "r²SCAN+rVV10 without spin–orbit coupling or phonons, as the bare bands' conductivity masses, averaged over each edge's carriers at 300 K", "program": "The DFT code and BoltzTraP2 26.3.1", "known_error": "In our tests against HSE06 with spin–orbit coupling, r²SCAN's mean masses were 8% off for the electrons of 12 semiconductors and 13% off for the holes of nine, which were mostly too light."}, "notes": ["A carrier's mass is the harmonic mean over directions.", "The distance to the next band is the least at one k-point, among the states within 0.1 eV of the edge.", "The remaining notes are on the crystal's structure and ground state.", "The gap in r²SCAN+rVV10 is typically 20 to 30% too narrow, by our tests."], "structure": {"cell": {"a": 21.277, "b": 8.418, "c": 13.683, "beta": 113.37}, "sites": [["Cs", "8f", 0.0605, 0.2388, 0.1499], ["Cs", "8f", 0.2064, 0.3208, 0.6148], ["Ti", "4e", 0, 0.738, 0.25], ["Ti", "8f", 0.1672, 0.2537, 0.9175], ["S", "8f", 0.0416, 0.3425, 0.614], ["S", "8f", 0.0682, 0.0929, 0.916], ["S", "8f", 0.0844, 0.4745, 0.8702], ["S", "8f", 0.0971, 0.1656, 0.7165], ["S", "8f", 0.1466, 0.0365, 0.4011], ["S", "8f", 0.1725, 0.4917, 0.3435], ["S", "8f", 0.2207, 0.2818, 0.0976]], "relaxed_in": "r²SCAN+rVV10", "starting_structure": "a measured one from the Crystallography Open Database"}, "values": {"electron_mass_mₑ": 2.1, "electron_masses_by_direction_mₑ": {"at 15° from the normal to the bc plane": 0.75, "at 15° from c": 20, "along b": 44}, "electron_density_of_states_mass_mₑ": 4.7, "effective_density_of_conduction_states_at_300_K_per_cm3": 2.6e+20, "conduction_bottom_at": "Γ", "distance_to_the_next_conduction_band_eV": 0.08, "hole_mass_mₑ": 1.3, "hole_masses_by_direction_mₑ": {"at 16° from the normal to the bc plane": 0.48, "at 16° from c": 7.0, "along b": 18}, "hole_density_of_states_mass_mₑ": 2.9, "effective_density_of_valence_states_at_300_K_per_cm3": 1.2e+20, "valence_top_at": "Γ", "distance_to_the_next_valence_band_eV": 0.1}, "ground_state": {"method": "r²SCAN+rVV10", "program": "dft", "energy_above_hull_meV_per_atom": 0, "magnetic_order": "none"}, "run_times": {"this_property": ["r²SCAN+rVV10 single point with band energies, 6 runs (42 atoms, 12 k-points): from 21 s (bands at 18 k-points) to 2.4 min (bands at 320 k-points) on 16 vCPUs (AMD EPYC), summing to 9.3 min.", "BoltzTraP2, band interpolation and Boltzmann transport (42 atoms, 13 bands, 643 irreducible k-points): 14 s on 4 vCPUs (AMD EPYC).", "Together these used 2.5 vCPU-hours."]}}